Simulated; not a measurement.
{"formula": "CuAu4Zn3", "space_group": "I4/mmm", "property": "optical response and colour of a metal", "method": {"name": "r²SCAN", "program": "dft", "known_error": "In our tests on 21 metals, its reflectance near 633 nm missed the measured one by 4 percentage points in the median, but by 19 to 28 in copper, TiN and AuAl₂, and in an earlier test by 38 in VN."}, "notes": ["The spectrum is that of independent particles, without local fields or spin–orbit coupling. The free electrons' damping isn't calculated, but taken as 0.1 eV. The transitions between bands are smeared by 0.1 eV, and their lifetimes, which would smooth peaks and dips, are left out.", "A reflectance is a flat surface's at normal incidence, and the colour is that of its mirror reflection in daylight. They and ε are means over polarisations. The film is free-standing and has that mean ε, and the sunlight is AM1.5G. The sphere is far smaller than the wavelength, and a value for a range is a mean over photon energy. The dip is the lowest clear local minimum from 390 to 750 nm, and its place is only rough.", "r²SCAN puts the filled d bands of Au too high, so any transitions from them begin too low, in a true metal by some tenths of an eV.", "The lowest plasmon is taken as the first energy at which ε₁ rises through zero with an ε₂ under 2, or under 5 if that zero is sharp."], "structure": {"cell": {"a": 4.499, "c": 12.111}, "sites": [["Cu", "2a", 0, 0, 0], ["Au", "8g", 0, 0.5, 0.1241], ["Zn", "2b", 0, 0, 0.5], ["Zn", "4e", 0, 0, 0.2468]], "relaxed_in": "r²SCAN", "starting_structure": "a calculated one from the Alexandria database"}, "values": {"unscreened_plasma_energy_of_free_electrons_eV": 9.18, "least_unscreened_plasma_energy_over_polarisations_eV": 9.13, "polarisation_of_plasmon_and_onset": "none, as they are those of the mean ε", "lowest_plasmon_eV": null, "interband_onset_eV": null, "reflectance_percent": {"450 nm": 54, "550 nm": 69, "633 nm": 87, "650 nm": 89}, "permittivity_at_633_nm": {"ε1": -14, "ε2": 4.2}, "dip_in_reflectance": {"wavelength_nm": 480, "reflectance_percent": 52}, "interband_ε2": {"0.5 eV": 35, "0.75 eV": 21, "1 eV": 8.5, "1.25 eV": 4.1, "1.5 eV": 2.6, "2 eV": 3.3, "3 eV": 9.9, "5 eV": 4.5}, "plasmonic_quality_−ε1/ε2_at_633_nm": 3.5, "colour_CIELAB": {"L*": 87, "a*": 9, "b*": 15, "C*": 18}, "sunlight_absorbed_by_an_opaque_piece_percent": 17, "daylight_through_a_10_nm_film_percent": 46, "width_of_hyperbolic_range_eV": 0.0, "absorption_of_a_small_sphere_in_water_um2_per_um3": {"400 to 700 nm": 23, "700 to 1350 nm": 0.72}, "mean_interband_ε2_from_800_to_2500_nm": 12}, "ground_state": {"method": "r²SCAN", "program": "dft", "energy_above_hull_meV_per_atom": 4, "magnetic_order": "none"}, "notes_on_the_results": {"notes": ["The free electrons' plasma energy is 9.18 eV (9.2 across c and 9.1 along c). The mean ε₁ first rises through zero at 6.71 eV, but with an ε₂ of 3.4 that is too damped to count as a plasmon. With such a loss a zero counts only if its width is under a fifth of its energy, and this one's width is more than that energy. The mean ε has no plasmon up to 22 eV.", "Up to 8 eV, the mean ε₂ of the transitions between bands has a local peak of 10 at 2.9 eV. It is already over 1 at 0.3 eV, the lowest energy that is looked at, so no onset is given.", "At 633 nm, depending on the polarisation, it reflects 85% across c and 92% along c, a contrast of 7 points.", "Between 0.5 and 5 eV, a small sphere of it in water absorbs with its most prominent peak at 2.40 eV, where its cross-section for each volume is 35 μm² per μm³ and ε is −4.2 + 5.3i for the polarisation that absorbs most. By 5 eV that cross-section has risen further, to 91. The sphere's plasmon needs ε₁ near −3.5 and a small ε₂.", "From 6.54 eV to 6.79 eV, ε₁ is negative for one polarisation and positive for another. But to count as hyperbolic it has to be larger in size than ε₂ in both, and no such range is 0.05 eV wide. Within that stretch it comes nearest at 6.65 eV, where ε is −0.15 + 3.5i across c and 0.14 + 3.5i along c."]}, "run_times": {"this_property": ["r²SCAN single point with independent-particle optics (8 atoms, 512 k-points, 106 bands, k·p interpolation between the k-points): 80 s on 4 vCPUs (AMD EPYC)."]}}